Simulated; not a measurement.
{"formula": "Na3La2(BO3)3", "space_group": "Amm2", "property": "dielectric response", "method": {"name": "r²SCAN perturbation theory, at 0 K", "program": "dft", "known_error": "In our tests against measurements, in r²SCAN, electronic permittivities of main-group and closed-shell compounds were typically 4% too high (65 crystals), and static ones under 20 were 4% off (85, mostly measured at room temperature)."}, "notes": ["The indices and the reflectance, at normal incidence, hold well below the gap and above the vibrations, and the polarisability is by Clausius and Mossotti's relation. A single permittivity is a mean over directions, and the single index and the reflectance follow from the mean electronic permittivity. The principal indices are listed lowest first, and the birefringence is their spread.", "Tensors have x along a and y in the plane of a and b, and a Born tensor is that of the atom at its site's listed position, with a row for each direction of the field. An element's sites are numbered in the structure's order.", "The listed frequencies are harmonic, at Γ and transverse, with each degenerate set given once. Stability away from Γ wasn't calculated.", "The remaining notes are on the crystal's structure and ground state.", "The gap in r²SCAN is typically 20 to 30% too narrow, by our tests."], "caution": "Some of these results are doubtful; see the notes after them.", "structure": {"cell": {"a": 5.145, "b": 11.321, "c": 7.293}, "sites": [["Na", "2a", 0, 0, 0], ["Na", "2a", 0, 0, 0.4152], ["Na", "2b", 0.5, 0, 0.664], ["La", "4e", 0.5, 0.2128, 0.2892], ["B", "2b", 0.5, 0, 0.0614], ["B", "4d", 0, 0.215, 0.6118], ["O", "2b", 0.5, 0, 0.252], ["O", "4d", 0, 0.1744, 0.1923], ["O", "4e", 0.5, 0.1048, 0.9691], ["O", "8f", 0.233, 0.1586, 0.5774]], "relaxed_in": "r²SCAN", "starting_structure": "a calculated one from the Materials Project"}, "values": {"static_permittivity": 12.1, "electronic_permittivity": 3.01, "ionic_permittivity": 9.12, "refractive_index": 1.74, "principal_refractive_indices": [1.726, 1.729, 1.752], "birefringence": 0.026, "reflectance_below_the_gap": 0.072, "electronic_polarisability_Å3_per_formula_unit": 20.4, "static_permittivity_tensor": [[15.0, 0, 0], [0, 8.88, 0], [0, 0, 12.5]], "electronic_permittivity_tensor": [[3.07, 0, 0], [0, 2.98, 0], [0, 0, 2.99]], "born_charges_e": [{"site": "Na1", "mean": 1.15, "tensor": [[1.26, 0, 0], [0, 1.2, 0], [0, 0, 0.99]]}, {"site": "Na2", "mean": 1.14, "tensor": [[1.05, 0, 0], [0, 1.35, 0], [0, 0, 1.02]]}, {"site": "Na3", "mean": 1.11, "tensor": [[0.9, 0, 0], [0, 1.3, 0], [0, 0, 1.11]]}, {"site": "La", "mean": 3.99, "tensor": [[3.85, 0, 0], [0, 3.79, 0.51], [0, 0.25, 4.32]]}, {"site": "B1", "mean": 2.0, "tensor": [[0.41, 0, 0], [0, 3.27, 0], [0, 0, 2.33]]}, {"site": "B2", "mean": 1.81, "tensor": [[3.02, 0, 0], [0, 1.65, 0.65], [0, 0.95, 0.77]]}, {"site": "O1", "mean": -2.01, "tensor": [[-0.94, 0, 0], [0, -2.97, 0], [0, 0, -2.12]]}, {"site": "O2", "mean": -1.74, "tensor": [[-2.22, 0, 0], [0, -1.71, 0.3], [0, 0.5, -1.28]]}, {"site": "O3", "mean": -1.98, "tensor": [[-0.94, 0, 0], [0, -2.95, 0.77], [0, 0.63, -2.03]]}, {"site": "O4", "mean": -1.89, "tensor": [[-2.53, 0.18, 0.21], [0.16, -1.43, -0.24], [0.2, -0.33, -1.72]]}], "infrared_active_frequencies_cm-1": [65, 95, 107, 127, 132, 150, 157, 168, 169, 183, 184, 203, 206, 208, 210, 212, 220, 228, 230, 231, 267, 282, 283, 290, 341, 586, 590, 592, 616, 668, 742, 759, 771, 922, 922, 946, 1229, 1243, 1245, 1253, 1312], "permittivity_that_each_adds": [0.95, 0.47, 0.26, 0.06, 0.03, 0.02, 1.79, 0.03, 1.06, 0.0, 0.2, 0.41, 1.22, 0.01, 0.04, 0.05, 0.02, 0.5, 0.01, 0.79, 0.18, 0.03, 0.02, 0.14, 0.34, 0.02, 0.0, 0.01, 0.01, 0.02, 0.03, 0.01, 0.01, 0.0, 0.0, 0.0, 0.01, 0.07, 0.15, 0.09, 0.06], "other_optical_frequencies_cm-1": [46, 99, 201, 230, 263, 580, 1240], "highest_polar_longitudinal_frequency_cm-1": 1381}, "ground_state": {"method": "r²SCAN", "program": "dft", "energy_above_hull_meV_per_atom": 0, "magnetic_order": "none"}, "notes_on_the_results": {"notes": ["Of the 9.12 that the ions add to the mean permittivity, 1.79 comes from the vibration at 157 cm⁻¹ (kinetic energy 56% Na and 35% O), 1.22 from that at 206 cm⁻¹ (45% Na, 32% O and 17% La) and 1.06 from that at 169 cm⁻¹ (36% Na, 33% La and 25% O). The lowest vibration that adds 0.1 or more is at 65 cm⁻¹ (53% O and 41% Na), and adds 0.95. The polar vibrations' mean frequency, weighted by what each adds and taken over inverse squares, is 136 cm⁻¹.", "The lowest optical vibration's kinetic energy is 94% O, and the highest one's 75% B and 25% O.", "In this method a strain lowers the structure's energy, so it is mechanically unstable, and these values are for it undistorted."]}, "run_times": {"this_property": ["r²SCAN DFPT Γ-point phonons, permittivity and Born charges with their ground state (17 atoms, 48 k-points, further k-points of its own for the field's response): 33 s on 16 vCPUs (AMD EPYC)."]}}